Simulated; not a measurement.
{"formula": "Cs2ZnBr4", "space_group": "Pnma", "property": "electric field gradients and quadrupole couplings", "method": {"name": "r²SCAN+rVV10", "program": "dft", "known_error": "In our tests on 74 crystals, 83 quadrupole couplings of various elements lay typically 10% from the measured ones, and within 25% four times in five, though small ones can be far off."}, "notes": ["The gradients are for atoms at rest. Vzz is the tensor's principal value of largest size. A coupling is the size of eQVzz/h, for the isotope's tabulated quadrupole moment Q (Stone, IAEA, INDC(NDS)-0833, 2021). A site's number counts its element's sites in the structure's order.", "The remaining notes are on the crystal's structure and ground state.", "The gap of a halide in r²SCAN+rVV10 is typically 25 to 35% too narrow, by our tests."], "values": {"sites": {"Cs1": {"Vzz_1e21_V_per_m2": -3.89, "asymmetry": 0.46, "isotope": "133Cs", "quadrupole_coupling_size_MHz": 0.322, "highest_NQR_line_MHz": 0.068}, "Cs2": {"Vzz_1e21_V_per_m2": 2.17, "asymmetry": 0.48, "isotope": "133Cs", "quadrupole_coupling_size_MHz": 0.18, "highest_NQR_line_MHz": 0.038}, "Zn": {"Vzz_1e21_V_per_m2": 0.68, "asymmetry": 0.2, "isotope": "67Zn", "quadrupole_coupling_size_MHz": 2.0, "highest_NQR_line_MHz": 0.597}, "Br1": {"Vzz_1e21_V_per_m2": 21.3, "asymmetry": 0.1, "Vzz_axis": "towards a neighbouring Zn", "isotope": "79Br", "quadrupole_coupling_size_MHz": 159, "highest_NQR_line_MHz": 79.8}, "Br2": {"Vzz_1e21_V_per_m2": 21.8, "asymmetry": 0.0, "Vzz_axis": "towards a neighbouring Zn", "isotope": "79Br", "quadrupole_coupling_size_MHz": 163, "highest_NQR_line_MHz": 81.4}, "Br3": {"Vzz_1e21_V_per_m2": 20.5, "asymmetry": 0.03, "Vzz_axis": "towards a neighbouring Zn", "isotope": "79Br", "quadrupole_coupling_size_MHz": 153, "highest_NQR_line_MHz": 76.6}}}, "structure": {"cell": {"a": 10.167, "b": 7.628, "c": 13.268}, "sites": [["Cs", "4c", 0.0264, 0.25, 0.1657], ["Cs", "4c", 0.3623, 0.25, 0.8971], ["Zn", "4c", 0.2609, 0.25, 0.5789], ["Br", "4c", 0.1889, 0.25, 0.4065], ["Br", "4c", 0.4953, 0.25, 0.6062], ["Br", "8d", 0.1681, -0.0067, 0.6543]], "relaxed_in": "r²SCAN+rVV10", "starting_structure": "a measured one from the Crystallography Open Database"}, "ground_state": {"method": "r²SCAN+rVV10", "program": "dft", "energy_above_hull_meV_per_atom": 0, "magnetic_order": "none"}, "notes_on_the_results": {"notes": ["By Löwdin's projections, Br1's p orbital along the axis of Vzz holds 1.75 electrons, and the two across it 1.88 each on average; Br2's p orbital along the axis of Vzz holds 1.76 electrons, and the two across it 1.88 each on average; Br3's p orbital along the axis of Vzz holds 1.76 electrons, and the two across it 1.87 each on average. These counts move charge from anions to cations, so they compare only between sites with like neighbours, and to about 0.03 electron. In our tests an imbalance of under 0.2 electron followed the gradient poorly."]}, "run_times": {"this_property": ["r²SCAN+rVV10 single point with electric field gradients (28 atoms, 54 k-points): 21 s on 16 vCPUs (AMD EPYC).", "r²SCAN+rVV10 single point (28 atoms, 54 k-points): 34 s on 16 vCPUs (AMD EPYC).", "Together these used 15 vCPU-minutes."]}}